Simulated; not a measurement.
{"formula": "Rb2TlNpF8", "space_group": "I-4m2", "property": "band gap", "method": {"name": "HSE06, without phonons or spin–orbit coupling", "program": "dft", "known_error": "We have no test on such magnets, and in our tests on four magnetic dioxides of actinides HSE06 missed the measured gap by 0.3 eV on average."}, "notes": ["The least direct gap is taken within one spin.", "Spin–orbit coupling, which is left out, splits a partly filled f shell, and may change this gap markedly.", "Coordinates of k are in the reciprocal axes of the conventional cell.", "The remaining notes are on the crystal's structure and ground state.", "A partly filled 5f shell has several states in r²SCAN, and a calculation can end in one that is up to 0.1 eV per atom above the lowest, with another gap and another ranking of the magnetic orders.", "The ground state's moments on neptunium are the spins alone, without the orbital moments that spin–orbit coupling brings. The real moments on neptunium, and their order, may be quite different, or they may vanish.", "r²SCAN puts the filled 5f levels of neptunium too high and the empty ones too low, so the real gap may be much wider than r²SCAN's, as it was by 1.5 to 2 eV in our tests of three dioxides.", "r²SCAN can choose the wrong magnetic order, or give one to a crystal that really has none."], "caution": "Some of these results are doubtful; see the notes after them.", "values": {"band_gap_eV": 2.33, "gap_type": "indirect", "valence_top_at": "zone-boundary point k = (0.5, 0.5, 0)", "conduction_bottom_at": "zone-boundary point k = (0, 0, 1)", "least_direct_gap_eV": 2.36, "least_direct_gap_at": "zone-boundary point k = (0.5, 0.5, 0)", "band_gap_with_spin_orbit_eV": null}, "structure": {"cell": {"a": 6.162, "c": 12.017}, "sites": [["Rb", "2a", 0, 0, 0], ["Rb", "2c", 0, 0.5, 0.25], ["Tl", "2b", 0, 0, 0.5], ["Np", "2d", 0, 0.5, 0.75], ["F", "16j", 0.2056, 0.2936, 0.6451]], "relaxed_in": "r²SCAN", "starting_structure": "a calculated one from the Alexandria database"}, "ground_state": {"method": "r²SCAN", "program": "dft", "energy_above_hull_meV_per_atom": 33, "band_gap_eV": 0.79, "band_gap_with_spin_orbit_eV": 0.71, "magnetic_order": "ferromagnetic", "kind_of_order_is_decided_in_this_method": false}, "notes_on_the_results": {"notes": ["Both edges belong to the majority spin.", "HSE06's state is the lower of two that were found with the d or f orbitals filled differently, by 67 meV per atom.", "HSE06 with spin–orbit coupling isn't set up here for magnets. The change that the coupling makes in r²SCAN would leave a gap of 2.26 eV, but what it does to this partly filled shell there needn't hold in HSE06.", "The remaining notes are on the crystal's structure and ground state.", "The magnetic order is undecided, since the lowest states are too close to rank with confidence.", "The gap depends on the order: in r²SCAN and on the same k-points, another state, with opposed spins and no net moment, has a gap that is 0.08 eV wider."]}, "run_times": {"this_property": ["HSE06 single point with band energies, 2 runs (12 atoms, 32 k-points, bands at 2 k-points, spin-polarised): 92 to 94 s each on 16 vCPUs (Intel Xeon).", "PBEsol+U single point, 2 runs (12 atoms, 16 k-points, spin-polarised): 5 to 8 s each on 4 vCPUs (AMD EPYC).", "PBEsol+U search for the lowest filling of the orbitals (12 atoms, 16 k-points, spin-polarised, light settings): 17 s on 4 vCPUs (AMD EPYC).", "Together these used 52 vCPU-minutes."]}}